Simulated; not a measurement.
{"formula": "URuH5", "space_group": "Immm", "property": "optical response and colour of a metal", "method": {"name": "r²SCAN", "program": "dft", "known_error": "In our tests on 21 metals, its reflectance near 633 nm missed the measured one by 4 percentage points in the median, but by 19 to 28 in copper, TiN and AuAl₂, and in an earlier test by 38 in VN."}, "notes": ["The spectrum is that of independent particles, without local fields or spin–orbit coupling. The free electrons' damping isn't calculated, but taken as 0.1 eV. The transitions between bands are smeared by 0.1 eV, and their lifetimes, which would smooth peaks and dips, are left out.", "A reflectance is a flat surface's at normal incidence, and the colour is that of its mirror reflection in daylight. They and ε are means over polarisations. The film is free-standing and has that mean ε, and the sunlight is AM1.5G. The sphere is far smaller than the wavelength, and a value for a range is a mean over photon energy. The dip is the lowest clear local minimum from 390 to 750 nm, and its place is only rough.", "These are the figures of the magnetic order that is given, and can change much with that order. The plasma energy and colour can be far off if the moments are false. Correlation, which makes the electrons of a narrow f band heavier, is left out, so the real plasma energies are probably lower. r²SCAN misplaces the f levels of uranium, so the transitions from or to them are unreliable.", "The lowest plasmon is taken as the first energy at which ε₁ rises through zero with an ε₂ under 2, or under 5 if that zero is sharp. The strongest peak of energy loss can lie far higher. Over 8 eV ε₁ often grazes zero, so the plasmon can be many eV wide, and another zero could have counted. Its energy hasn't been tested against measurement.", "The remaining notes are on the crystal's structure and ground state.", "A partly filled 5f shell has several states in r²SCAN, and a calculation can end in one that is up to 0.1 eV per atom above the lowest, with another gap and another ranking of the magnetic orders. In our tests, r²SCAN's volumes for metals with moments on uranium ran from 4% too small to 7% too large.", "DFT can miss strong correlation in the 5f bands of uranium, so the real states at the Fermi level may be quite different.", "r²SCAN can give a metal moments that are too large, or that the real one lacks, and can choose the wrong order."], "caution": "The crystal's structure or ground state is in some doubt; see the notes after the results.", "values": {"unscreened_plasma_energy_of_free_electrons_eV": 3.0, "least_unscreened_plasma_energy_over_polarisations_eV": 0.33, "polarisation_of_plasmon_and_onset": "along a", "lowest_plasmon_eV": 16.06, "interband_onset_eV": null, "reflectance_percent": {"450 nm": 29, "550 nm": 26, "633 nm": 38, "650 nm": 39}, "permittivity_at_633_nm": {"ε1": 6.5, "ε2": 4.0}, "dip_in_reflectance": {"wavelength_nm": 520, "reflectance_percent": 25}, "interband_ε2": {"0.5 eV": 14, "0.75 eV": 7.2, "1 eV": 4.2, "1.25 eV": 3.6, "1.5 eV": 4.2, "2 eV": 3.9, "3 eV": 6.0, "5 eV": 7.5}, "colour_CIELAB": {"L*": 60, "a*": 12, "b*": 0, "C*": 12}, "sunlight_absorbed_by_an_opaque_piece_percent": 63, "daylight_through_a_10_nm_film_percent": 63, "width_of_hyperbolic_range_eV": 1.12, "absorption_of_a_small_sphere_in_water_um2_per_um3": {"400 to 700 nm": 12, "700 to 1350 nm": 5.5}, "mean_interband_ε2_from_800_to_2500_nm": 5.8}, "structure": {"cell": {"a": 3.811, "b": 4.73, "c": 6.759}, "sites": [["U", "2a", 0, 0, 0], ["Ru", "2c", 0.5, 0.5, 0], ["H", "2d", 0.5, 0, 0.5], ["H", "8l", 0, 0.263, 0.33]], "relaxed_in": "r²SCAN", "starting_structure": "a calculated one from the Alexandria database"}, "ground_state": {"method": "r²SCAN", "program": "dft", "energy_above_hull_meV_per_atom": 0, "magnetic_order": "antiferromagnetic"}, "notes_on_the_results": {"notes": ["The free electrons' plasma energy is 3.00 eV (4.7 along a, 2.2 along b and 0.3 along c). The plasmon is given for light polarised along a, where the crystal conducts best. That polarisation's ε₁ first rises through zero at 2.19 eV, but with an ε₂ of 2.8 that is too damped to count as a plasmon. With such a loss a zero counts only if its width is under a fifth of its energy, and this one's width is 0.51 eV. The lowest zero that is sharp, or has little loss, is the plasmon at 16.06 eV.", "Up to 8 eV, the mean ε₂ of the transitions between bands has a local peak of 10 at 4.6 eV. For light polarised along a, the ε₂ of the transitions between bands is already over 1 at 0.3 eV, the lowest energy that is looked at, so no onset is given. A clear window, in which it stays under 1 just above the plasmon, is looked for only where the plasmon lies under 5 eV.", "At 633 nm, by axis, ε is −3.0 + 3.7i along a, 12 + 3.2i along b and 11 + 4.9i along c. Depending on the polarisation, it reflects 51% along a, 32% along b and 31% along c, a contrast of 20 points.", "Between 0.5 and 5 eV, a small sphere of it in water absorbs with its most prominent peak at 2.01 eV, where its cross-section for each volume is 22 μm² per μm³ and ε is −2.4 + 3.4i for the polarisation that absorbs most. By 5 eV that cross-section has risen further, to 41. The sphere's plasmon needs ε₁ near −3.5 and a small ε₂.", "From 0.3 eV, the lowest energy that is looked at, to 1.42 eV the crystal is hyperbolic: ε₁ is negative for one polarisation and positive for another, and in both larger in size than ε₂. The loss matters least at 0.88 eV, where ε is −31 + 15i along a, 3.4 + 3.1i along b and 9.7 + 1.8i along c. Its upper end is set by the negative ε₁, and just beyond it ε is −7.0 + 7.1i along a.", "The remaining notes are on the crystal's structure and ground state.", "The ground state's moments on uranium are the spins alone, without the orbital moments that spin–orbit coupling brings. The real moments on uranium, and their order, may be quite different, and in many such metals they vanish."]}, "run_times": {"this_property": ["r²SCAN single point with independent-particle optics (14 atoms, 768 k-points, 78 empty bands, k·p interpolation between the k-points, spin-polarised): 95 min on 16 vCPUs (Intel Xeon)."]}}